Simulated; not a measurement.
{"formula": "In5SnBi2", "space_group": "Pbam", "property": "Mössbauer parameters", "of": {"nucleus": "119Sn"}, "method": {"name": "r²SCAN+rVV10", "program": "dft", "known_error": "In our tests its isomer shifts missed 27 measured ones by 0.12 mm/s on average, and its splittings were typically a quarter off, and too large for tin(II)."}, "notes": ["The parameters are for atoms at rest. Velocities are for the γ ray of 23.87 keV. The splitting has the sign of eQVzz, for the excited level's tabulated quadrupole moment Q of −132 mb (Stone, IAEA, INDC(NDS)-0833, 2021).", "The isomer shift is against CaSnO₃ or SnO₂, from the density at the nucleus by a straight line that is fitted to the measured shifts of 27 sites. How well it ranks similar crystals hasn't been tested.", "Spin–orbit coupling is left out, which can move the gradients at and beside In, Sn and Bi. In our tests it moved some heavy elements' by next to nothing, and Bi's in Bi₂Se₃ by over half."], "structure": {"cell": {"a": 7.378, "b": 13.985, "c": 4.292}, "sites": [["In", "2a", 0, 0, 0], ["In", "4g", -0.0106, 0.2435, 0], ["In", "4h", 0.2599, 0.8761, 0.5], ["Sn", "2c", 0, 0.5, 0], ["Bi", "4h", 0.2433, 0.6271, 0.5]], "relaxed_in": "r²SCAN+rVV10", "starting_structure": "a calculated one from the Alexandria database"}, "values": {"sites": {"Sn": {"isomer_shift_mm_per_s": 2.93, "quadrupole_splitting_mm_per_s": -0.37, "Vzz_1e21_V_per_m2": 4.41, "asymmetry": 0.05, "Vzz_axis": "at 85° to its shortest bond (to In)"}}}, "ground_state": {"method": "r²SCAN+rVV10", "program": "dft", "energy_above_hull_meV_per_atom": 77, "magnetic_order": "none"}, "notes_on_the_results": {"notes": ["At Sn, a coarser mesh of k-points changes the quadrupole splitting by 0.05 mm/s.", "By Löwdin's projections, Sn's valence shell holds 1.66 s and 2.23 p electrons, of which the p orbital along the axis of Vzz holds 0.71 electrons, and the two across it 0.76 each on average. These counts move charge from anions to cations, so they compare only between sites with like neighbours, and to about 0.03 electron. In our tests an imbalance of under 0.2 electron followed the gradient poorly. In a few test crystals an s electron was worth about +3.6 mm/s of shift, and a p electron −0.4."]}, "run_times": {"this_property": ["r²SCAN+rVV10 single point with electric field gradients, 2 runs (16 atoms): 10 s (216 k-points) and 52 s (448 k-points) on 16 vCPUs.", "r²SCAN+rVV10 single point (16 atoms, 210 k-points): 22 s on 16 vCPUs (Intel Xeon).", "Together these used 22 vCPU-minutes."]}}